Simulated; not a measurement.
{"material": "monolayer PtS₂ on Mo(110)", "family": "contacts to monolayer semiconductors", "design": {"channel": "PtS2", "contact": "Mo", "face": null}, "system": "monolayer PtS₂ on Mo(110)", "channel": "PtS₂", "contact": "Mo", "contact_structure": "bcc", "contact_face": "(110)", "method": "One unstrained sheet on a slab of the contact, relaxed in r²SCAN+rVV10 by our DFT code, with 0.1 eV of Gaussian smearing, from a structure that the learned potential PET-MAD had chosen and relaxed. The free sheet's HSE06 band edges, with spin–orbit shifts from r²SCAN in VASP, are placed by the electrostatic potential at the sheet's innermost atoms. The values are the cells' weighted mean.", "check_against_measurements": {"summary": "Against published spectra of 18 monolayers on clean conductors (such as those of Bruix et al.), hole barriers were 0.20 eV off (root mean square, and 0.64 at worst), and the change from one channel to another 0.13 eV off, while three monolayer transistors' electron barriers (Xing et al. and Liu et al.) were 0.16 to 0.63 eV under the calculated ones. The change from one contact to another is much less sure: in those spectra it was 0.23 eV off, no better than predicting no change (0.20), and in devices, mostly of thicker flakes that were calculated as one sheet, it was 0.34 eV off against 0.42, a gain that rests on one laboratory's series, with only 5 of 14 large calculated changes measured at half their size or more. One more measured contact gave no result, as its relaxation didn't settle. A later comparison, with one spectrum each of MoSSe, WSSe, PtTe₂, phosphorene, arsenene and PbI₂ (such as that of Sakano et al.), was worse: their hole barriers were 0.38 eV off (0.73 for phosphorene), and a change of channel 0.41 eV, against 0.73 for predicting none. Beyond those, only the dichalcogenides of Mo and W, PtSe₂, InSe and GaSe were compared. The other properties, the metallic compounds and most of the other contacts weren't.", "properties": {"electron barrier": {"bar": "missed, with an error of 0.23 eV in a change of contact in spectra, against 0.20 for predicting no change, though it met the bar in devices and, over all the spectra, for a change of channel", "least_change_taken_as_resolved": "0.45 eV"}, "hole barrier": {"bar": "missed, with an error of 0.23 eV in a change of contact in spectra, against 0.20 for predicting no change, though it met the bar in devices and, over all the spectra, for a change of channel", "least_change_taken_as_resolved": "0.45 eV"}}, "failed": {"a barrier's change between two contacts, against spectra": "an error in a change of 0.23 eV, against a bar of 0.40 and 0.20 for predicting no change, though it beat that against devices"}}, "limits": "This is an ideal, clean and static contact to an undoped sheet, unlike a metal that is evaporated straight onto one. The free sheet's edges are moved rigidly, which leaves out the contact's screening of the gap and the mixing of their states. Barriers read from transistors can be far lower. Only pure Fe, Co and Ni have spin, and no charge density wave is looked for, though a contact's free top layer can relax into one. The sheet can shift one thin slab's work function by up to about 0.3 eV.", "caution": "Some of these results are doubtful; see the notes after them.", "definitions": "The electron barrier is the sheet's conduction edge less the Fermi level, and the hole barrier the Fermi level less its valence edge. The spacing is between the two facing planes of atoms. The work of separation parts the two without letting either relax.", "free_sheet": {"structure": "1T", "lattice_A": [3.523, 3.523], "ionisation_energy_eV": 6.964, "electron_affinity_eV": 4.313}, "values": {"electron_barrier_eV": 1.252, "hole_barrier_eV": 1.398, "work_function_of_slab_underside_eV": 4.796, "vacuum_level_change_on_adding_sheet_eV": 0.555, "rigid_work_of_separation_J_per_m2": 2.28, "spacing_between_outer_planes_A": 2.186}, "cells": [{"contact_thickness": "4 planes", "contact_strains": [-0.0094, -0.0294], "area_A2": 53.75, "weight": 0.5, "values": {"electron_barrier_eV": 1.258, "hole_barrier_eV": 1.392, "work_function_of_slab_underside_eV": 4.799, "vacuum_level_change_on_adding_sheet_eV": 0.555, "rigid_work_of_separation_J_per_m2": 2.268, "spacing_between_outer_planes_A": 2.188}, "largest_force_eV_per_A": 0.027, "structure_from_learned_potential": {"cell_A": [[0.0, 6.103, 0.0], [-8.808, -3.051, 0.0], [0.0, 0.0, 25.574]], "symbols": ["Pt", "S", "S", "Pt", "S", "S", "Pt", "S", "S", "Pt", "S", "S", "Pt", "S", "S", "Mo", "Mo", "Mo", "Mo", "Mo", "Mo", "Mo", "Mo", "Mo", "Mo", "Mo", "Mo", "Mo", "Mo", "Mo", "Mo", "Mo", "Mo", "Mo", "Mo", "Mo", "Mo", "Mo", "Mo", "Mo", "Mo", "Mo", "Mo", "Mo", "Mo", "Mo", "Mo"], "positions_A": [[-10.588, 0.679, 17.178], [-10.543, 2.666, 18.424], [-8.817, 1.393, 15.565], [-7.033, 0.676, 17.177], [-7.081, 2.664, 18.424], [-5.231, 1.633, 15.701], [-8.811, 3.706, 17.231], [-8.81, 6.1, 18.574], [-7.043, 4.697, 16.028], [-3.511, 0.62, 17.23], [-3.546, 2.669, 18.488], [-1.772, 1.648, 16.028], [-5.3, 3.67, 17.232], [-5.265, 5.72, 18.486], [-3.588, 4.679, 15.7], [-6.636, -1.506, 13.687], [-4.399, 0.02, 13.764], [-6.607, 1.536, 13.663], [-0.001, -0.002, 13.74], [-2.176, 1.544, 13.688], [-4.41, 3.068, 13.758], [-0.0, 3.036, 13.621], [-2.203, 4.585, 13.665], [-6.606, 3.051, 11.474], [-4.404, -1.526, 11.474], [-6.606, 0.0, 11.474], [-8.808, 1.526, 11.474], [-2.202, 0.0, 11.474], [-4.404, 1.526, 11.474], [-8.808, -1.526, 11.474], [-2.202, 3.051, 11.474], [-6.606, 1.526, 9.188], [-4.404, 3.051, 9.188], [-6.606, -1.526, 9.188], [-8.808, 0.0, 9.188], [-2.202, 4.577, 9.188], [-4.404, 0.0, 9.188], [-8.808, -3.051, 9.188], [-2.202, 1.526, 9.188], [-6.606, 0.0, 7.0], [-4.404, 1.526, 7.0], [-6.606, 3.051, 7.0], [-8.808, -1.526, 7.0], [-2.202, 3.051, 7.0], [-4.404, -1.526, 7.0], [-8.808, 1.526, 7.0], [-2.202, 0.0, 7.0]]}, "structure_after_dft": {"cell_A": [[0.0, 6.103, 0.0], [-8.808, -3.051, 0.0], [0.0, 0.0, 25.574]], "symbols": ["Pt", "S", "S", "Pt", "S", "S", "Pt", "S", "S", "Pt", "S", "S", "Pt", "S", "S", "Mo", "Mo", "Mo", "Mo", "Mo", "Mo", "Mo", "Mo", "Mo", "Mo", "Mo", "Mo", "Mo", "Mo", "Mo", "Mo", "Mo", "Mo", "Mo", "Mo", "Mo", "Mo", "Mo", "Mo", "Mo", "Mo", "Mo", "Mo", "Mo", "Mo", "Mo", "Mo"], "positions_A": [[-10.568, 0.115, 17.252], [-10.599, 2.205, 18.41], [-8.819, 1.042, 15.868], [-7.071, 0.115, 17.253], [-7.04, 2.205, 18.409], [-5.44, 1.144, 15.806], [-8.82, 3.182, 17.122], [-8.82, 5.16, 18.498], [-7.028, 4.241, 15.94], [-3.548, 0.111, 17.135], [-3.584, 2.116, 18.438], [-1.802, 1.191, 15.942], [-5.28, 3.162, 17.136], [-5.244, 5.165, 18.437], [-3.39, 4.192, 15.798], [-6.619, -1.548, 13.641], [-4.404, 0.036, 13.71], [-6.596, 1.502, 13.665], [0.001, 0.02, 13.758], [-2.185, 1.503, 13.639], [-4.408, 3.089, 13.708], [-0.002, 3.136, 13.675], [-2.21, 4.553, 13.666], [-6.606, 3.051, 11.459], [-4.404, -1.526, 11.459], [-6.606, 0.0, 11.459], [-8.808, 1.526, 11.459], [-2.202, 0.0, 11.459], [-4.404, 1.526, 11.459], [-8.808, -1.526, 11.459], [-2.202, 3.051, 11.459], [-6.606, 1.526, 9.201], [-4.404, 3.051, 9.201], [-6.606, -1.526, 9.201], [-8.808, 0.0, 9.201], [-2.202, 4.577, 9.201], [-4.404, 0.0, 9.201], [-8.808, -3.051, 9.201], [-2.202, 1.526, 9.201], [-6.606, 0.0, 7.027], [-4.404, 1.526, 7.027], [-6.606, 3.051, 7.027], [-8.808, -1.526, 7.027], [-2.202, 3.051, 7.027], [-4.404, -1.526, 7.027], [-8.808, 1.526, 7.027], [-2.202, 0.0, 7.027]]}}, {"contact_thickness": "5 planes", "contact_strains": [-0.0094, -0.0294], "area_A2": 53.75, "weight": 0.5, "values": {"electron_barrier_eV": 1.246, "hole_barrier_eV": 1.404, "work_function_of_slab_underside_eV": 4.792, "vacuum_level_change_on_adding_sheet_eV": 0.555, "rigid_work_of_separation_J_per_m2": 2.291, "spacing_between_outer_planes_A": 2.183}, "largest_force_eV_per_A": 0.032, "structure_from_learned_potential": {"cell_A": [[0.0, 6.103, 0.0], [-8.808, -3.051, 0.0], [0.0, 0.0, 27.848]], "symbols": ["Pt", "S", "S", "Pt", "S", "S", "Pt", "S", "S", "Pt", "S", "S", "Pt", "S", "S", "Mo", "Mo", "Mo", "Mo", "Mo", "Mo", "Mo", "Mo", "Mo", "Mo", "Mo", "Mo", "Mo", "Mo", "Mo", "Mo", "Mo", "Mo", "Mo", "Mo", "Mo", "Mo", "Mo", "Mo", "Mo", "Mo", "Mo", "Mo", "Mo", "Mo", "Mo", "Mo", "Mo", "Mo", "Mo", "Mo", "Mo", "Mo", "Mo", "Mo"], "positions_A": [[-10.591, 3.73, 19.449], [-10.547, 5.718, 20.694], [-8.82, 4.442, 17.834], [-7.037, 3.728, 19.447], [-7.086, 5.717, 20.693], [-5.233, 4.686, 17.971], [-8.814, 6.758, 19.501], [-8.813, 9.159, 20.848], [-7.048, 7.75, 18.298], [-3.515, 3.671, 19.5], [-3.55, 5.72, 20.757], [-1.775, 4.7, 18.3], [-5.304, 6.722, 19.502], [-5.269, 8.772, 20.756], [-3.592, 7.729, 17.968], [-6.606, -1.515, 15.934], [-4.41, 0.019, 16.03], [-6.636, 1.546, 15.959], [-0.0, -0.017, 15.891], [-2.203, 1.535, 15.936], [-4.398, 3.073, 16.035], [-0.001, 3.05, 16.013], [-2.175, 4.596, 15.96], [-6.606, 3.051, 13.742], [-4.404, -1.526, 13.742], [-6.606, 0.0, 13.742], [-8.808, 1.526, 13.742], [-2.202, 0.0, 13.742], [-4.404, 1.526, 13.742], [-8.808, -1.526, 13.742], [-2.202, 3.051, 13.742], [-6.606, 1.526, 11.463], [-4.404, 3.051, 11.463], [-6.606, -1.526, 11.463], [-8.808, 0.0, 11.463], [-2.202, 4.577, 11.463], [-4.404, 0.0, 11.463], [-8.808, -3.051, 11.463], [-2.202, 1.526, 11.463], [-6.606, 0.0, 9.189], [-4.404, 1.526, 9.189], [-6.606, 3.051, 9.189], [-8.808, -1.526, 9.189], [-2.202, 3.051, 9.189], [-4.404, -1.526, 9.189], [-8.808, 1.526, 9.189], [-2.202, 0.0, 9.189], [-6.606, -1.526, 7.0], [-4.404, 0.0, 7.0], [-6.606, 1.526, 7.0], [-8.808, -3.051, 7.0], [-2.202, 1.526, 7.0], [-4.404, 3.051, 7.0], [-8.808, 0.0, 7.0], [-2.202, 4.577, 7.0]]}, "structure_after_dft": {"cell_A": [[0.0, 6.103, 0.0], [-8.808, -3.051, 0.0], [0.0, 0.0, 27.848]], "symbols": ["Pt", "S", "S", "Pt", "S", "S", "Pt", "S", "S", "Pt", "S", "S", "Pt", "S", "S", "Mo", "Mo", "Mo", "Mo", "Mo", "Mo", "Mo", "Mo", "Mo", "Mo", "Mo", "Mo", "Mo", "Mo", "Mo", "Mo", "Mo", "Mo", "Mo", "Mo", "Mo", "Mo", "Mo", "Mo", "Mo", "Mo", "Mo", "Mo", "Mo", "Mo", "Mo", "Mo", "Mo", "Mo", "Mo", "Mo", "Mo", "Mo", "Mo", "Mo"], "positions_A": [[-10.568, 3.176, 19.509], [-10.604, 5.263, 20.671], [-8.819, 4.101, 18.13], [-7.07, 3.174, 19.51], [-7.037, 5.26, 20.671], [-5.438, 4.204, 18.063], [-8.82, 6.233, 19.385], [-8.818, 8.212, 20.76], [-7.033, 7.3, 18.199], [-3.545, 3.173, 19.392], [-3.584, 5.182, 20.693], [-1.794, 4.252, 18.201], [-5.282, 6.223, 19.396], [-5.241, 8.23, 20.692], [-3.389, 7.255, 18.053], [-6.595, -1.552, 15.927], [-4.413, 0.033, 15.972], [-6.612, 1.502, 15.903], [-0.002, 0.079, 15.939], [-2.212, 1.499, 15.928], [-4.397, 3.082, 15.978], [0.001, 3.073, 16.02], [-2.195, 4.553, 15.902], [-6.606, 3.051, 13.73], [-4.404, -1.526, 13.73], [-6.606, 0.0, 13.73], [-8.808, 1.526, 13.73], [-2.202, 0.0, 13.73], [-4.404, 1.526, 13.73], [-8.808, -1.526, 13.73], [-2.202, 3.051, 13.73], [-6.606, 1.526, 11.471], [-4.404, 3.051, 11.471], [-6.606, -1.526, 11.471], [-8.808, 0.0, 11.471], [-2.202, 4.577, 11.471], [-4.404, 0.0, 11.471], [-8.808, -3.051, 11.471], [-2.202, 1.526, 11.471], [-6.606, 0.0, 9.208], [-4.404, 1.526, 9.208], [-6.606, 3.051, 9.208], [-8.808, -1.526, 9.208], [-2.202, 3.051, 9.208], [-4.404, -1.526, 9.208], [-8.808, 1.526, 9.208], [-2.202, 0.0, 9.208], [-6.606, -1.526, 7.042], [-4.404, 0.0, 7.042], [-6.606, 1.526, 7.042], [-8.808, -3.051, 7.042], [-2.202, 1.526, 7.042], [-4.404, 3.051, 7.042], [-8.808, 0.0, 7.042], [-2.202, 4.577, 7.042]]}}], "notes_on_the_results": {"notes": ["the sheet is bound by over 2 J/m², so mixed states probably fill its gap, and the barriers only say where the free sheet's edges would lie"]}, "run_times": ["starting structure from the learned potential PET-MAD, 2 runs (47 to 55 atoms): 42 to 51 s each on 16 vCPUs (AMD EPYC, Intel Xeon).", "r²SCAN+rVV10 relaxation in our DFT code, 2 runs (47 to 55 atoms): 537 to 916 s each on 16 vCPUs (AMD EPYC, Intel Xeon).", "r²SCAN+rVV10 single point in our DFT code, 2 runs (47 to 55 atoms): 85 to 109 s each on 16 vCPUs (AMD EPYC).", "r²SCAN+rVV10 single points on the whole and its two parts in our DFT code, 2 runs (47 to 55 atoms): 87 to 151 s each on 16 vCPUs (AMD EPYC)."]}